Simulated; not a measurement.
{"formula": "Ta2Ni2Rh", "space_group": "P4/mbm", "property": "orbital make-up of the electronic states", "method": {"name": "r²SCAN, with Löwdin's projections of the states", "program": "our DFT code", "known_error": "In our tests on 61 crystals, our DFT code and VASP agreed within 0.05 eV on a centre and 1 point on a share nine times in ten, but another choice of orbitals often changes a share by 10 to 60% of itself, and typically moves a centre by 0.1 eV, or by 0.3 for an early metal's d and 0.7 for a metal's p."}, "notes": ["Our DFT code projects the states on free atoms' orbitals, made orthogonal by Löwdin's method, and our own script averages over energy, so counts and shares are approximate.", "A shell's centre is the mean energy of the middle 80% of its filled states, over all its element's atoms, and its marks are the means around their 10% and 90% points. Its count includes its share of the bonds, so a formally empty shell has one too.", "Energies are from the Fermi level, and states are counted down to −12 eV, or −17 for Ta 5d. A shell may have gaps between its marks, so its centre is a mean and needn't be a level. Weight in a distant band can pull a mark far out, and the centre too.", "Densities of states are of both spins, and are converged to about 5%, except beside narrow peaks and in dips. Those at the Fermi level are averaged over about 0.1 eV, so beside a steep edge they take in its tail.", "The rest of the states lies in shells that aren't named, such as most elements' outer s, or in no orbital, as between the atoms. Most metals' empty p shells aren't projected on, so their neighbours' counts and shares take in part of that weight.", "These states are calculated without spin–orbit coupling, which would split Ta 5d."], "structure": {"cell": {"a": 6.714, "c": 3.109}, "sites": [["Ta", "4g", 0.1762, 0.6762, 0], ["Ni", "4h", 0.3753, 0.8753, 0.5], ["Rh", "2b", 0, 0, 0.5]], "relaxed_in": "r²SCAN", "starting_structure": "a calculated one from the Alexandria database"}, "values": {"filled_shells": {"Ta 5d": {"electrons_per_atom": 4.0, "centre_eV": -3.16, "lower_mark_eV": -5.4, "upper_mark_eV": -0.7}, "Ni 3d": {"electrons_per_atom": 8.7, "centre_eV": -2.97, "lower_mark_eV": -4.6, "upper_mark_eV": -1.4}, "Rh 4d": {"electrons_per_atom": 8.2, "centre_eV": -3.02, "lower_mark_eV": -5.0, "upper_mark_eV": -1.4}}, "states_at_the_fermi_level_per_eV_per_atom": 0.34, "mean_states_per_eV_per_atom_in_ranges_from_the_fermi_level": {"−1.5 to 0 eV": 0.74, "−0.3 to 0 eV": 0.29, "0 to 0.3 eV": 0.52, "0 to 1.5 eV": 0.73}, "shares_at_the_fermi_level_percent": {"Ta 5d": 42, "Ni 3d": 25, "Rh 4d": 12, "the rest": 21}, "states_at_the_fermi_level_per_eV_per_atom_of_its_element": {"Ta 5d": 0.36, "Ni 3d": 0.21, "Rh 4d": 0.2}}, "ground_state": {"method": "r²SCAN", "program": "our DFT code", "energy_above_hull_meV_per_atom": 21, "magnetic_order": "none"}, "notes_on_the_results": {"notes": ["Within 1.5 eV of the Fermi level the density of states, per eV and atom and averaged over about 0.1 eV, is highest (1.50) at +0.55 eV. It stays above half of that from +0.33 to +1.03 eV. Within 1.5 eV of the Fermi level it is lowest (0.27) at +1.30 eV."]}, "run_times": {"this_property": ["Our DFT code, r²SCAN single point with density of states (10 atoms, 396 k-points, 2,100-point k-mesh for the density of states): 23 s on 16 vCPUs (AMD EPYC)."]}}